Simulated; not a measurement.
{"material": "amorphous SiO₂/largely crystalline HfO₂ with an oxide layer of 50% Eu and 50% Nb", "family": "dipole layers between amorphous silica and largely crystalline hafnia", "design": {"dopant": "Eu", "codopant": "Nb", "share": 50}, "added_cations_1e14_per_cm2": {"Eu": 3.63, "Nb": 3.63}, "method": "Learned potentials made this structure. NEP89 quenched the two films, and PET-MAD relaxed them, and then, with every mass set to 25 u, melted the middle of the stack at 5000 K, held it at 3200 K for 4.5 ps, cooled it to 1400 K in 9 ps and then to 100 K, and relaxed it. r²SCAN in VASP at 420 eV (PAW, Γ point, dipole correction) then relaxed it for up to 12 steps, towards 0.12 eV/Å. Atoms tagged 0 stayed where the potentials put them, and those tagged 2 moved as one body. A threshold shift is the vacuum step of a blank, which is the same stack with a layer of HfO₂, less this stack's. The learned potential is poor for open 4f shells, so it melted Y in place of Eu, and only the DFT relaxation tells the two apart. There Eu is trivalent, with its 4f electrons held in the core, so their levels are left out of the gap. Our DFT code has no PAW file of Eu, Gd or Yb with 4f in the core, so VASP calculated these cells. The undoped ones are our DFT code's.", "check_against_measurements": "This method missed its check: for six elements, differences between mean shifts were 0.32 V off, where 0.25 was allowed and predicting no change gives 0.44. That supports a large change's direction, and not its size. The other quantities are unchecked. No measured shift was compared for Eu. No measured shift was compared for Nb.", "limits": "There is no silicon channel, gate metal or fixed charge, and the layer was put at the interface by hand. The potentials have no explicit long-range electrostatics. PET-MAD's energies favour large dipoles more than r²SCAN's do, so it probably exaggerates differences between layers. The slab's free faces can set its gap. The melt's height is fixed by an assumed volume for each oxide, which the added thickness mostly repeats.", "note": "This is one small glass. Its step scatters from glass to glass by 0.6 to 1.2 V, depending on the layer, so only the mean of many is a prediction. A state's shares are of its weight inside VASP's PAW spheres, and another division would give other shares.", "zero_of_the_shifts": "The blank only adds HfO₂ to HfO₂, which should shift nothing, yet its vacuum step lies 0.26 ± 0.05 V from that of the stack with no layer, for an unknown cause. So the zero of these shifts is unsure by about that much, and those from the blank were mostly more negative than the measured ones. This layer's mean shift is negative from the blank and positive from the stack with no layer, so the calculation doesn't show which way it moves a threshold.", "threshold_shift_of_all_cells_V": {"mean": -0.213, "standard_error": 0.067, "cells": 127, "mean_from_the_stack_with_no_layer": 0.052}, "r2SCAN": {"vacuum_step_hafnia_less_silica_eV": -1.464, "slab_gap_eV": 3.768, "highest_filled_state_shares": {"Si": 0.0, "O": 0.92, "Hf": 0.02, "Nb": 0.03, "Eu": 0.03}, "lowest_empty_state_shares": {"Si": 0.0, "O": 0.14, "Hf": 0.03, "Nb": 0.78, "Eu": 0.05}, "threshold_shift_V": -0.009, "largest_force_left_eV_per_angstrom": 0.415, "dopants": {"Eu": {"effective_coordination_number": 5.63, "oxygen_bond_angstrom": 2.309, "share_of_its_oxygens_on_Si": 0.0, "share_of_its_oxygens_on_Hf": 0.65}, "Nb": {"effective_coordination_number": 4.21, "oxygen_bond_angstrom": 1.902, "share_of_its_oxygens_on_Si": 0.25, "share_of_its_oxygens_on_Hf": 0.19}}, "Si_O_Si_bridges": 46, "oxygens_on_one_Si": 4, "O_O_bonds": 0}, "structure_from_the_learned_potentials": {"cell_angstrom": [10.5, 10.5, 29.0], "elements": "Si Si O O O O O Si O O Si O O O Si O O O Si O O Si Si O O O O Si O O O O Si O Si O Si O Si O O O O O Si O Si Si Si O O Si Si O O O O O O Si O O O O O Si O Si Si O Si O O O O Hf O Hf Hf Hf O O O O O O Hf Hf Hf O O O Hf Hf Hf O O O O O Hf O O O O Hf Hf O O Hf O Hf O O O Hf Hf O O O Hf Hf O O Hf O Hf Hf O Hf O Hf O O O O O O O O O O O O Nb O O Eu O Nb O O Eu O Nb O O Nb O O Eu O O O O O O Eu", "tags": "000111010100000011001001000110110001111011011111100000000101101100010110222122122112112112122112112122221111222212121212121111222122111111112222111111111111111111111111", "positions_angstrom": [[7.484, 8.54, 5.99], [7.099, 0.85, 5.979], [1.597, 6.34, 5.648], [5.688, 0.624, 11.623], [5.966, 4.075, 11.969], [8.363, 0.162, 11.256], [4.735, 9.194, 8.657], [1.933, 9.202, 11.399], [6.748, 2.186, 5.113], [10.062, 2.497, 11.388], [2.865, 2.581, 6.116], [6.34, 3.605, 7.223], [8.898, 7.745, 6.037], [1.711, 3.65, 5.679], [1.023, 4.974, 6.29], [5.766, 0.5, 6.879], [3.766, 5.013, 12.561], [9.723, 3.743, 14.212], [5.43, 6.338, 5.754], [4.28, 2.982, 5.475], [7.458, 2.59, 10.604], [6.027, 9.98, 8.129], [9.657, 0.68, 7.809], [7.633, 7.293, 13.227], [5.428, 6.012, 7.369], [2.886, 7.628, 7.605], [1.308, 4.886, 7.892], [4.398, 3.871, 11.655], [1.111, 6.381, 10.299], [9.919, 5.189, 6.098], [6.701, 0.371, 9.29], [8.634, 8.094, 10.788], [6.574, 5.019, 8.006], [10.076, 2.051, 8.604], [5.82, 3.424, 5.682], [1.637, 2.866, 9.927], [7.048, 0.99, 10.741], [3.937, 2.385, 12.206], [1.039, 6.515, 11.939], [6.456, 7.503, 5.324], [3.73, 1.234, 9.878], [10.01, 4.482, 9.578], [7.07, 8.876, 7.539], [1.948, 7.843, 12.292], [7.148, 4.198, 10.905], [6.53, 4.828, 9.564], [8.561, 6.896, 11.948], [4.078, 0.956, 11.446], [9.356, 9.565, 10.529], [3.097, 2.569, 7.715], [2.08, 8.963, 5.519], [1.762, 10.338, 6.349], [2.645, 7.499, 6.0], [8.332, 1.097, 6.999], [2.472, 10.2, 7.793], [7.482, 9.965, 5.179], [10.321, 6.966, 8.049], [2.536, 8.782, 9.974], [4.007, 6.961, 5.311], [0.442, 5.718, 9.001], [2.972, 10.359, 12.011], [2.395, 1.121, 5.595], [9.486, 10.0, 8.954], [4.017, 3.818, 10.05], [0.201, 0.15, 6.679], [9.241, 6.435, 6.927], [7.943, 5.784, 7.619], [0.026, 2.947, 9.896], [3.154, 8.936, 8.527], [0.363, 9.669, 11.203], [3.108, 2.654, 9.325], [5.884, 4.93, 5.026], [5.48, 4.238, 21.957], [5.482, 7.738, 21.951], [8.008, 0.744, 22.151], [0.085, 7.63, 19.838], [8.005, 7.742, 22.148], [4.224, 0.738, 23.534], [5.124, 0.735, 19.815], [9.473, 4.24, 23.546], [2.754, 7.735, 22.141], [1.429, 5.975, 20.324], [4.088, 5.914, 20.067], [0.233, 0.751, 21.953], [1.353, 2.529, 20.303], [6.417, 7.71, 18.231], [4.225, 4.236, 23.54], [7.711, 2.301, 18.175], [7.902, 6.257, 18.537], [5.514, 2.49, 23.914], [1.099, 0.915, 18.331], [0.229, 4.238, 21.963], [9.474, 7.741, 23.535], [5.424, 4.273, 16.4], [0.031, 4.261, 19.899], [3.074, 2.484, 23.969], [1.288, 4.313, 18.296], [8.949, 0.338, 18.743], [0.265, 9.493, 23.897], [6.38, 0.688, 18.244], [1.642, 9.489, 22.43], [0.231, 7.737, 21.953], [2.758, 0.741, 22.144], [3.075, 9.486, 23.955], [6.587, 9.483, 20.204], [10.43, 0.937, 19.904], [5.362, 4.247, 19.847], [7.997, 0.061, 16.377], [8.324, 5.996, 23.968], [9.477, 0.742, 23.538], [5.484, 0.748, 21.955], [1.638, 2.488, 22.443], [8.91, 8.142, 18.917], [5.513, 9.489, 23.902], [3.799, 7.607, 18.187], [6.89, 5.99, 22.44], [2.591, 2.479, 18.53], [8.005, 4.241, 22.16], [6.559, 2.65, 16.376], [3.075, 5.991, 23.966], [5.154, 7.787, 19.817], [6.892, 9.493, 22.438], [4.02, 4.334, 17.955], [1.803, 5.233, 15.385], [7.548, 9.448, 18.08], [6.612, 2.469, 20.194], [4.222, 7.735, 23.53], [1.637, 5.985, 22.442], [8.326, 9.492, 23.966], [2.688, 6.002, 18.615], [0.264, 5.993, 23.914], [6.89, 2.492, 22.445], [9.282, 2.73, 19.684], [4.188, 3.902, 14.963], [4.007, 9.487, 20.002], [4.064, 2.633, 19.979], [6.636, 6.011, 20.296], [1.251, 7.502, 18.256], [0.955, 9.508, 20.198], [8.158, 7.996, 16.35], [8.326, 2.491, 23.974], [5.513, 5.99, 23.906], [0.266, 2.488, 23.917], [2.754, 4.237, 22.157], [2.558, 4.356, 13.97], [3.722, 0.858, 18.237], [4.264, 0.965, 15.043], [6.493, 0.845, 15.007], [6.014, 9.067, 14.912], [6.985, 7.56, 15.035], [9.357, 5.87, 19.95], [6.752, 4.337, 18.295], [10.112, 0.541, 16.519], [10.425, 0.949, 14.386], [9.576, 2.211, 13.281], [1.884, 2.583, 13.85], [9.073, 5.442, 17.241], [2.501, 1.24, 15.164], [1.805, 10.222, 16.033], [6.117, 6.016, 15.734], [10.463, 4.272, 16.233], [10.064, 6.877, 12.483], [1.333, 5.132, 12.659], [8.147, 5.382, 11.439], [9.372, 2.5, 17.006], [7.808, 1.771, 13.513], [2.112, 2.47, 16.495], [2.54, 9.471, 18.265]]}, "structure_after_r2SCAN": {"cell_angstrom": [10.5, 10.5, 29.0], "elements": "Si Si O O O O O Si O O Si O O O Si O O O Si O O Si Si O O O O Si O O O O Si O Si O Si O Si O O O O O Si O Si Si Si O O Si Si O O O O O O Si O O O O O Si O Si Si O Si O O O O Hf O Hf Hf Hf O O O O O O Hf Hf Hf O O O Hf Hf Hf O O O O O Hf O O O O Hf Hf O O Hf O Hf O O O Hf Hf O O O Hf Hf O O Hf O Hf Hf O Hf O Hf O O O O O O O O O O O O Nb O O Eu O Nb O O Eu O Nb O O Nb O O Eu O O O O O O Eu", "tags": "000111010100000011001001000110110001111011011111100000000101101100010110222122122112112112122112112122221111222212121212121111222122111111112222111111111111111111111111", "positions_angstrom": [[7.484, 8.54, 5.99], [7.099, 0.85, 5.979], [1.597, 6.34, 5.648], [5.57, 0.554, 11.671], [5.827, 4.224, 11.996], [8.287, 0.137, 11.233], [4.735, 9.194, 8.657], [1.826, 9.249, 11.344], [6.748, 2.186, 5.113], [9.961, 2.476, 11.29], [2.865, 2.581, 6.116], [6.34, 3.605, 7.223], [8.898, 7.745, 6.037], [1.711, 3.65, 5.679], [1.023, 4.974, 6.29], [5.766, 0.5, 6.879], [3.465, 5.02, 12.446], [9.305, 3.64, 14.046], [5.43, 6.338, 5.754], [4.28, 2.982, 5.475], [7.296, 2.576, 10.747], [6.027, 9.98, 8.129], [9.657, 0.68, 7.809], [7.343, 7.296, 12.985], [5.428, 6.012, 7.369], [2.886, 7.628, 7.605], [1.308, 4.886, 7.892], [4.276, 3.915, 11.646], [1.05, 6.377, 10.355], [9.919, 5.189, 6.098], [6.634, 0.389, 9.314], [8.476, 8.092, 10.614], [6.574, 5.019, 8.006], [10.076, 2.051, 8.604], [5.82, 3.424, 5.682], [1.623, 2.884, 9.934], [6.938, 0.962, 10.792], [3.87, 2.412, 12.186], [0.873, 6.65, 11.978], [6.456, 7.503, 5.324], [3.695, 1.236, 9.876], [9.995, 4.494, 9.547], [7.07, 8.876, 7.539], [1.812, 7.951, 12.316], [7.028, 4.21, 10.938], [6.485, 4.79, 9.552], [8.391, 6.926, 11.808], [3.977, 0.975, 11.455], [9.248, 9.544, 10.454], [3.097, 2.569, 7.715], [2.08, 8.963, 5.519], [1.762, 10.338, 6.349], [2.645, 7.499, 6.0], [8.332, 1.097, 6.999], [2.472, 10.2, 7.793], [7.482, 9.965, 5.179], [10.321, 6.966, 8.049], [2.526, 8.785, 9.978], [4.007, 6.961, 5.311], [0.443, 5.728, 9.008], [2.789, 10.446, 11.987], [2.395, 1.121, 5.595], [9.414, 9.993, 8.902], [3.998, 3.826, 10.022], [0.201, 0.15, 6.679], [9.241, 6.435, 6.927], [7.943, 5.784, 7.619], [0.015, 2.967, 9.859], [3.154, 8.936, 8.527], [0.257, 9.667, 11.107], [3.092, 2.66, 9.315], [5.884, 4.93, 5.026], [5.008, 3.999, 21.631], [5.01, 7.5, 21.624], [7.535, 0.506, 21.825], [-0.282, 7.391, 19.553], [7.532, 7.504, 21.822], [3.751, 0.5, 23.208], [4.73, 0.474, 19.493], [9.001, 4.002, 23.22], [2.281, 7.496, 21.815], [0.995, 5.731, 19.963], [3.652, 5.642, 19.693], [-0.239, 0.512, 21.626], [0.907, 2.28, 20.002], [6.064, 7.405, 17.992], [3.753, 3.998, 23.213], [7.36, 2.027, 17.955], [7.552, 5.976, 18.468], [5.041, 2.252, 23.588], [0.72, 0.651, 18.039], [-0.243, 4.0, 21.637], [9.001, 7.503, 23.209], [5.15, 3.959, 16.21], [-0.463, 4.115, 19.512], [2.602, 2.246, 23.642], [1.014, 3.974, 18.08], [8.551, 0.08, 18.451], [-0.207, 9.254, 23.571], [6.042, 0.42, 17.946], [1.17, 9.25, 22.104], [-0.241, 7.498, 21.626], [2.285, 0.503, 21.817], [2.602, 9.248, 23.629], [6.171, 9.231, 19.9], [10.039, 0.718, 19.602], [4.898, 3.972, 19.534], [7.65, -0.468, 16.055], [7.852, 5.758, 23.641], [9.005, 0.504, 23.211], [5.012, 0.51, 21.629], [1.166, 2.25, 22.116], [8.543, 7.867, 18.632], [5.041, 9.251, 23.575], [3.442, 7.31, 17.823], [6.417, 5.752, 22.113], [2.193, 2.205, 18.284], [7.533, 4.003, 21.834], [6.213, 2.313, 16.158], [2.603, 5.753, 23.639], [4.709, 7.497, 19.489], [6.42, 9.254, 22.112], [3.694, 3.99, 17.687], [1.74, 5.081, 15.645], [7.15, 9.157, 17.855], [6.188, 2.22, 19.873], [3.75, 7.497, 23.203], [1.165, 5.747, 22.116], [7.854, 9.253, 23.64], [2.266, 5.729, 18.179], [-0.208, 5.754, 23.587], [6.417, 2.254, 22.118], [8.888, 2.468, 19.372], [3.976, 3.602, 14.721], [3.627, 9.218, 19.662], [3.642, 2.357, 19.741], [6.19, 5.753, 20.002], [0.848, 7.232, 17.925], [0.552, 9.26, 19.893], [7.889, 7.402, 16.141], [7.854, 2.252, 23.647], [5.041, 5.751, 23.58], [-0.207, 2.25, 23.59], [2.282, 3.999, 21.831], [2.346, 4.353, 13.99], [3.388, 0.638, 17.931], [3.818, 0.736, 14.581], [6.101, 0.509, 14.761], [5.565, 8.709, 14.902], [6.637, 7.237, 14.813], [8.895, 5.747, 19.977], [6.385, 4.109, 18.028], [9.758, 0.145, 16.226], [10.437, 0.771, 14.126], [9.415, 2.071, 13.121], [1.472, 2.705, 13.642], [9.015, 4.779, 17.713], [2.033, 1.028, 14.779], [1.505, 9.955, 15.729], [5.833, 5.612, 15.394], [10.236, 3.924, 16.098], [9.873, 7.077, 12.389], [1.072, 5.391, 12.916], [8.109, 5.355, 11.386], [8.964, 2.127, 16.656], [7.704, 1.423, 13.431], [1.685, 2.2, 16.224], [2.179, 9.199, 17.882]]}, "run_times": ["melt and quench of 2 cells with the learned potential PET-MAD, 64 runs (168 atoms): 2,501 to 6,194 s each on 4 vCPUs (AMD EPYC, Intel Xeon).", "r²SCAN relaxation in VASP, 128 runs (168 atoms): 1,434 to 18,487 s each on 16 vCPUs (AMD EPYC, Intel Xeon).", "HSE06 single point in VASP, 4 runs (168 atoms): 1,682 to 2,807 s each on 16 vCPUs (AMD EPYC, Intel Xeon)."]}